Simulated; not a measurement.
{"formula": "RbPu2F8", "space_group": "C2/m", "property": "Bader charges", "method": {"name": "r²SCAN+U (U = 1 eV on Pu), with Bader's analysis of the density", "program": "our DFT code", "known_error": "In our tests on over 100 crystals, our DFT code's and VASP's mean charges of an element differed by 0.01 e in the median, and by about 0.3 e at most, in perchlorates, where our DFT code's match a calculation with all the electrons."}, "notes": ["A Bader charge is not an oxidation state: in a salt it's usually smaller, and in an alloy it also counts how the atoms share the space.", "Our own script averages the atoms' charges, and gives any maximum of the density on a bond between two like atoms of a non-metal or metalloid to those atoms.", "Electrons between the atoms, as in an electride, count as an atom's unless the density has a maximum there.", "The values leave out spin–orbit coupling.", "The remaining notes are on the crystal's structure and ground state.", "r²SCAN+U can choose the wrong magnetic order, or give one to a crystal that really has none."], "caution": "The crystal's structure or ground state is in some doubt; see the notes after the results.", "values": {"mean_charges_e": {"Rb": 0.93, "Pu": 2.62, "F": -0.77}, "mean_basin_volumes_Å3": {"Rb": 24.3, "Pu": 16.1, "F": 14.5}}, "structure": {"cell": {"a": 7.136, "b": 11.02, "c": 4.433, "beta": 98.58}, "sites": [["Rb", "2a", 0, 0, 0], ["Pu", "4h", 0, 0.3244, 0.5], ["F", "4g", 0, 0.2647, 0], ["F", "4i", 0.3951, 0, 0.2407], ["F", "8j", 0.1904, 0.1479, 0.5725]], "relaxed_in": "r²SCAN+U (U = 1 eV on Pu)", "starting_structure": "a calculated one from the Alexandria database"}, "ground_state": {"method": "r²SCAN+U", "program": "our DFT code", "energy_above_hull_meV_per_atom": 0, "magnetic_order": "ferromagnetic", "kind_of_order_is_decided_in_this_method": false}, "notes_on_the_results": {"notes": ["The remaining notes are on the crystal's structure and ground state.", "The ground state's moments on plutonium are the spins alone, without the orbital moments that spin–orbit coupling brings. The real moments on plutonium, and their order, may be quite different, or they may vanish.", "The magnetic order is undecided, since the lowest states are too close to rank with confidence.", "An order of the f orbitals shifts atoms by up to 0.03 Å, which is averaged out in the structure that is given.", "The ground state's Fermi level lies about 0.1 eV above a gap of about 1.4 eV, with 1 electron between them for every 11 atoms, and less than 0.1 eV below a gap of about 0.7 eV, with 1 hole between them for every 11 atoms.", "The crystal comes out as a metal with its U, which suits insulators: a U favours moments, and an order of charges or orbitals that would open a gap can be missed."]}, "run_times": {"this_property": ["Our DFT code, r²SCAN+U single point with Bader charges (11 atoms, 588 k-points, spin-polarised): 78 s on 16 vCPUs (AMD EPYC)."]}}